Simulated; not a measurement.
{"formula": "ScGe2", "space_group": "Cmcm", "property": "dilute substitutional solute", "of": {"solute": "C", "on_the_site_of": "Ge"}, "method": {"name": "r²SCAN supercell, relaxed in a fixed cell and corrected for its strain", "program": "dft", "known_error": "In pure non-magnetic metals, plain r²SCAN missed 22 measured heats of solution by 0.13 eV on average and up to 0.5, 32 changes of volume by 0.6 Å³ and up to 3.8, with transition metals' the worst, and 18 bindings with a vacancy by 0.07 eV and up to 0.2, and all three heats at saturation were 0.3 to 0.7 eV too high; no compound was checked."}, "notes": ["One atom of C took the place of one of Ge in a supercell of 54 atoms that repeats every 9.5 Å, and the atoms were relaxed in the fixed cell. Each of two unlike sites was calculated.", "An element's sites are numbered in the order in which the structure lists them."], "structure": {"cell": {"a": 3.862, "b": 15.099, "c": 3.786}, "sites": [["Sc", "4c", 0, 0.103, 0.25], ["Ge", "4c", 0, 0.4444, 0.25], ["Ge", "4c", 0, 0.7482, 0.25]], "relaxed_in": "r²SCAN", "starting_structure": "a calculated one from the Materials Project"}, "values": {"replaces": "Ge", "site": ["Ge", "4c", 0, 0.4444, 0.25], "heat_of_solution_from_its_element_eV": 2.41, "chemical_potential_of_the_replaced_atom_for_that_heat_from_its_element_eV": 0.0, "heat_of_solution_at_saturation_eV": 2.41, "change_of_volume_Å3_per_solute_atom": -14.2}, "ground_state": {"method": "r²SCAN", "program": "dft", "energy_above_hull_meV_per_atom": 21, "magnetic_order": "none"}, "notes_on_the_results": {"notes": ["Its heat of solution on Ge1 is 2.41 eV, counted from graphite (space group P6_3/mmc). By these energies the host lies above a mixture of other phases, and so can't grow in equilibrium. The conditions that those would set stand in for its growth, with a chemical potential, counted from the element at 0 K, of 0.00 eV for Ge. The heat would be 3.25 eV on Ge2. None of the compounds of C that were calculated would form first in that growth, so the heat at saturation is the same. The higher the heat at saturation, the less dissolves there. The other elements' sites weren't calculated, and may be cheaper. The host lies 21 meV per atom above its competing phases of other formulas, and is taken as level with them for the chemical potentials, which is a convention: setting them by the host and some of those phases could move a heat by many times that much.", "With the C on Ge1, relaxing moves the nearest atoms: 2 Ge by 0.14 Å inwards; 4 Sc by 0.19 Å inwards. The C ends 0.51 Å off the site, and as nearest neighbours has 2 Ge at 2.08 Å. By the cell's stress and the host's bulk modulus, each atom of C would shrink the crystal by 14.2 Å³, or 77% of a mean atom's volume. For the fixed cell's strain, 0.04 eV has been taken off its energy there. For a large misfit, larger cells changed the heats by up to 0.2 eV in our three tests, and may change them by more. This state has no moments, and no run started with one on the solute.", "On Ge2 the C would change the volume by +0.7 Å³, ends 1.36 Å off the site, and has 3 Ge at 2.09 to 2.17 Å and 2 Sc at 2.27 Å.", "No site between the atoms was calculated, and C usually prefers one in a metal. Each cell was relaxed again after the C had been pushed 0.3 Å off its place, so that no symmetry could hold it. That lowered the cell's energy by 0.64 eV for the lone C on Ge2, and the results above are for that form. A lower form may still have been missed. Zero-point motion and the entropy of vibrations are left out.", "The remaining notes are on the crystal's structure and ground state.", "An estimate puts this formula's other structure higher. It rests on a stored DFT result in the DFT code's r²SCAN."]}, "run_times": {"this_property": ["Choice of a supercell: 2 s on 16 vCPUs (AMD EPYC).", "r²SCAN single point (6 atoms, 1,296 k-points): 15 s on 4 vCPUs (AMD EPYC).", "r²SCAN single point, 2 runs (6 atoms, 1,296 k-points): 17 to 18 s each on 4 vCPUs (AMD EPYC).", "r²SCAN single point, 6 runs (54 atoms): from 42 s (16 k-points, spin-polarised) to 3.5 min (144 k-points) on 16 vCPUs (AMD EPYC), summing to 9.6 min.", "r²SCAN relaxation in a fixed cell, 7 runs (54 atoms, 16 k-points): from 29 s (4 steps) to 1.8 min (10 steps) on 16 vCPUs (AMD EPYC), summing to 6.0 min.", "Together these used 4.2 vCPU-hours.", "Its runs, timed or not, include those on the perfect crystal, but not any shared ones behind its elements' energies and its competing phases."]}}